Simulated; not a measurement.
{"formula": "Mo2BC", "space_group": "Cmcm", "property": "electric field gradients and quadrupole couplings", "method": {"name": "r²SCAN", "program": "dft", "known_error": "In our tests on 74 crystals, 83 quadrupole couplings of various elements lay typically 10% from the measured ones, and within 25% four times in five, though small ones can be far off."}, "notes": ["The gradients are for atoms at rest. Vzz is the tensor's principal value of largest size. A coupling is the size of eQVzz/h, for the isotope's tabulated quadrupole moment Q (Stone, IAEA, INDC(NDS)-0833, 2021). A site's number counts its element's sites in the structure's order."], "caution": "Some of these results are doubtful; see the notes after them.", "structure": {"cell": {"a": 3.096, "b": 17.416, "c": 3.066}, "sites": [["Mo", "4c", 0, 0.0718, 0.25], ["Mo", "4c", 0, 0.3153, 0.25], ["B", "4c", 0, 0.4715, 0.25], ["C", "4c", 0, 0.1914, 0.25]], "relaxed_in": "r²SCAN", "starting_structure": "a calculated one from the Materials Project"}, "values": {"sites": {"Mo1": {"Vzz_1e21_V_per_m2": -6.69, "asymmetry": 0.46, "isotope": "95Mo", "quadrupole_coupling_size_MHz": 3.56, "highest_NQR_line_MHz": 1.03}, "Mo2": {"Vzz_1e21_V_per_m2": 3.52, "asymmetry": 0.05, "isotope": "95Mo", "quadrupole_coupling_size_MHz": 1.87, "highest_NQR_line_MHz": 0.561}, "B": {"Vzz_1e21_V_per_m2": -0.32, "asymmetry": 0.74, "Vzz_axis": "along a", "isotope": "11B", "quadrupole_coupling_size_MHz": 0.316, "highest_NQR_line_MHz": 0.172}, "C": {"Vzz_1e21_V_per_m2": -0.19, "asymmetry": 0.11}}}, "ground_state": {"method": "r²SCAN", "program": "dft", "energy_above_hull_meV_per_atom": 63, "magnetic_order": "none"}, "notes_on_the_results": {"notes": ["By Löwdin's projections, B's p orbital along the axis of Vzz holds 0.91 electrons, and the two across it 0.85 each on average. These counts move charge from anions to cations, so they compare only between sites with like neighbours, and to about 0.03 electron. So small an imbalance says little about the gradient.", "At Mo1, Mo2 and C, a coarser mesh of k-points may change the gradient by up to a quarter, or by 0.04 × 10²¹ V/m² where it is small."]}, "run_times": {"this_property": ["r²SCAN single point with electric field gradients, 2 runs (8 atoms): 7 s (2,448 k-points) and 10 s (5,040 k-points) on 16 vCPUs (AMD EPYC).", "r²SCAN single point (8 atoms, 1,056 k-points): 16 s on 4 vCPUs (AMD EPYC).", "Together these used 5.6 vCPU-minutes."]}}